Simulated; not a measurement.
{"formula": "Fr2PuO3", "space_group": "Cmc2_1", "property": "magnetic ground state among collinear orders", "method": {"name": "r²SCAN+U (U = 1 eV on Pu)", "program": "dft", "known_error": "Our tests don't give its error for the magnetic order of a compound of Np or Pu, and it can choose the wrong order, or give one to a crystal that really has none."}, "notes": ["The moments are spins alone, and a site's is that within a sphere whose radius is about 0.4 of its atom's shortest bond.", "A label such as O1 counts that element's sites, in the structure's order.", "The values with spin–orbit coupling rest on a further run, with no atom moved and the spins started along c. All the others leave it out. A small change in an actinide's spin doesn't show that the coupling matters little.", "Nearly all the compounds of Fr from which the hull is built are copies of like elements' compounds, so a missing competing phase is likelier than usual.", "The moments on plutonium are the spins alone, without the orbital moment, which opposes the spin and is usually as large or larger. The real moments on plutonium, and their order, may be quite different, or they may vanish."], "caution": "Some of these results are doubtful; see the notes after them.", "values": {"magnetic_order": "antiferromagnetic", "kind_of_order_is_decided_in_this_method": true, "net_moment_μB_per_formula_unit": 0.0, "site_moments_μB": {"Pu": [3.26, -3.26], "O1": [0.06, -0.06]}, "with_spin_orbit": {"sizes_of_spin_moments_μB": {"Pu": 3.1}}, "without_it_on_the_same_k_points": {"sizes_of_spin_moments_μB": {"Pu": 3.26}}, "list_of_orders": [{"order": "the ground state's order (spins opposed in all of the Pu–Pu pairs at 3.51 Å, none at 7.04 Å and all at 7.10 Å)", "energy_meV_per_magnetic_atom": -6.9}, {"order": "spins opposed in all of the Pu–Pu pairs at 3.51 Å, all at 7.04 Å and none at 7.10 Å", "energy_meV_per_magnetic_atom": -6.8}, {"order": "spins opposed in all of the Pu–Pu pairs at 3.51 Å, all at 7.04 Å and all at 7.10 Å", "energy_meV_per_magnetic_atom": -6.7}, {"order": "spins opposed in all of the Pu–Pu pairs at 3.51 Å, none at 7.04 Å and none at 7.10 Å", "energy_meV_per_magnetic_atom": -6.5}, {"order": "parallel spins", "energy_meV_per_magnetic_atom": 0}]}, "structure": {"cell": {"a": 11.815, "b": 7.781, "c": 6.536}, "sites": [["Fr", "8b", 0.1648, 0.141, 0], ["Pu", "4a", 0, 0.4182, 0.4704], ["O", "4a", 0, 0.1585, 0.4293], ["O", "8b", 0.1172, 0.4886, 0.7283]], "relaxed_in": "r²SCAN+U (U = 1 eV on Pu)", "starting_structure": "a guess, made by putting other elements into another crystal's structure, with its cell estimated from like compounds, by learned potentials and a fit to DFT's volumes"}, "ground_state": {"method": "r²SCAN+U", "program": "dft", "energy_above_hull_meV_per_atom": 0}, "notes_on_the_results": {"notes": ["By their coarse meshes of k-points, the list's energies can be several meV off.", "Spins are opposed in all of the Pu–Pu pairs at 3.51 Å. The spins form alternating (112) layers, 2.9 Å apart.", "This is the lowest state found from 12 collinear starts. The list's distances and energies, per Pu, are from rougher runs with fewer k-points, on the structure relaxed from parallel spins. With the two compared states relaxed and with the full k-points, this state lies 7.2 meV per Pu below parallel spins. The list leaves out further states, from −3.2 up.", "An order of the f orbitals strains the crystal by up to 0.4% and shifts atoms by up to 0.04 Å, which is averaged out in the structure that is given. Before that averaging, Pu has 5 O at 2.04 to 2.28 Å.", "The electrons with a U may settle in several states, and this is the lowest that a search found in this cell. The orbitals with a U have less symmetry than the starting structure, and the atoms were free to follow. A run that starts from free atoms' orbitals, with high parallel spins, ends instead in another insulating state. Before DFT's relaxation, which may have begun from a structure that a learned potential had relaxed, that lies 12 meV per atom above the lowest state that a search of the orbitals finds."]}}